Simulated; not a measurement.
{"subject": "Diffusion of one Cu adatom at an A step (with a square microfacet) of Ir(111)", "series": ["Adatoms at an A step (with a square microfacet) of Ir(111), in which the adatom changes", "Cu adatoms at an A step (with a square microfacet) of metals' close-packed faces, in which the substrate's metal changes"], "substrate": "The cell has Ir₈₀ and one adatom, in 10.84 × 11.18 Å at 90°, and is 24.3 Å high. It was cut from the fcc crystal (a = 3.834 Å in r²SCAN+rVV10), with close-packed rows along x, and its lowest 40 atoms are held. The slab is the vicinal (3 2 2) face, whose straight steps have no kinks and lie only four or five rows apart. The clean slab was relaxed in each semilocal method, also from one random shake, which found nothing lower by over 0.02 eV. No other reconstruction was tried, whatever the real face does.", "method": {"r²SCAN+rVV10": "Plane-wave PAW in the DFT code, with a cutoff of 570 eV (the middle of a smooth one), 3 × 3 k-points centred on Γ, Gaussian smearing of 0.15 eV extrapolated to zero, and a dipole correction. Sites and saddles were run without spin, unless a test of each found a lower magnetic state. Each site and saddle is converged to 0.03 eV/Å on DFT's own forces, and each saddle's DFT curvature along its path is negative or nearly zero, unless a doubt says otherwise. Forces had an SCF tolerance of 1e-6 eV an atom, which is looser than the default. Each energy had the default, and the program's search for lower electronic states.", "PBEsol": "Converged in the same way at its own lattice constant (-0.1%), with a cutoff of 420 eV. Its points began at r²SCAN+rVV10's, and it had no search of its own for other sites or paths.", "RPBE": "Converged in the same way at its own lattice constant (+1.4%), with a cutoff of 420 eV. Its points began at r²SCAN+rVV10's, and it had no search of its own for other sites or paths.", "search": "The learned potential PET-MAD-S v1.6.0 and then PET-OMAD-S v1.0.0, corrected to this case's 38 r²SCAN+rVV10 points, proposed the structures. From 18 unlike places it found 6 sites and traced 5 paths between sites, and 3 exchanges with one surface atom, of which DFT followed the lowest if it came within about 0.6 eV of the hops. Every energy here is DFT's, but which sites a saddle joins, and the stability of each point in other directions, rest on that corrected potential. An exchange that DFT didn't follow can still end far below the adatom's lowest site.", "left_out": "The energies have no zero-point or thermal part, and no spin–orbit coupling. The cell is neutral, and the surface has no defects but those named."}, "known_errors": ["Against 5 measured barriers along steps, r²SCAN+rVV10's median error is 35% (0.27 eV), and against 10 measured Ehrlich–Schwoebel barriers it is 0.15 eV (120% of their mean size), with 0.68 eV the worst. PBEsol's are 39% and 136%, and RPBE's 30% and 98%. Always guessing the median measured value would err by 18% and 0.05 eV (44%), so both miss our marks. It was noticed afterwards that one measured descent probably counts from a trap at the step's brink. Counted so, r²SCAN+rVV10's median error falls to 0.10 eV (85%), which still misses. Real steps have kinks, at which descent can be easier. On flat faces, mostly of metals, r²SCAN+rVV10's barriers have a median error of 26% against 87 measurements, which misses our mark of 20%.", "Against 26 measured adsorption energies of metal atoms, nearly all on metals, r²SCAN+rVV10's median error is 26% (0.53 eV; always guessing the measured median gives 15%), and it binds too strongly in 21. That misses our mark of 10%.", "A harder search from other starts, begun on another potential, was made for 7 random cases of this sort (1 slower one had not ended, and may do worse). It changed none of 27 barriers by over 0.03 eV, and 1 more had a value in only one of the searches. Rearranged structures are only met by chance, and it met one over 0.1 eV below the usual search's lowest in none of those cases.", "In 4 random cases at steps, one more layer with a finer k-mesh and more vacuum changed barriers by a mean of 0.02 eV (4% of their mean size) and at most 0.05 eV, and adsorption energies by a mean of 0.01 eV (1% or less of their mean size) and at most 0.01 eV. It changed one case's Ehrlich–Schwoebel barriers by more, from +0.09 to -0.06 eV by a hop, and from -0.07 to -0.16 by exchange. Wider terraces weren't tried. "], "meanings": "An adsorption energy is from the clean slab and the free atom, and is negative where the atom binds. The terrace's hop runs along the step, between the first and second rows behind the edge's own. A barrier for descending counts from the lowest site at the brink, or from the terrace's if the brink has none. An Ehrlich–Schwoebel barrier is the descent's saddle less that of the terrace's hop. In an exchange the adatom takes the place of an atom of the edge, and pushes it out to the step's foot. Exchange on the terrace and along the foot isn't covered, though on some (100) faces it is the terrace's easier move.", "energies_eV": {"barrier for hopping on the terrace": {"r²SCAN+rVV10": 0.17, "PBEsol": 0.166, "RPBE": 0.14}, "barrier for hopping along the step's foot": {"r²SCAN+rVV10": 0.666, "PBEsol": 0.678, "RPBE": 0.559}, "barrier for descending by a hop": {"r²SCAN+rVV10": 0.236, "PBEsol": 0.219, "RPBE": 0.131}, "Ehrlich–Schwoebel barrier, by a hop": {"r²SCAN+rVV10": 0.083, "PBEsol": 0.045, "RPBE": -0.018}, "energy at the step's foot, from the terrace": {"r²SCAN+rVV10": -0.995, "PBEsol": -0.991, "RPBE": -0.778}, "adsorption energy at the step's foot": {"r²SCAN+rVV10": -4.67, "PBEsol": -4.574, "RPBE": -3.541}}, "agreement_between_methods": ["The barrier for hopping along the step's foot spans 0.119 eV among these 3 methods, or 19% of their mean size.", "The adsorption energy at the step's foot spans 1.129 eV among these 3 methods, or 26% of their mean size."], "rates_per_second": {"about": "At 25, 100, 250 and 400 °C, for crossing one copy of that saddle from the site that its barrier counts from, by transition-state theory with no tunnelling or recrossing. Every method takes r²SCAN+rVV10's prefactors, which treat the adatom alone, on a held slab, as a quantum harmonic oscillator. The prefactors haven't been checked against measurements, and an error of 0.1 eV in a barrier changes a rate 49-fold at 25 °C and 5.6-fold at 400 °C.", "hopping on the terrace": {"prefactor": "2.2e12, 2.2e12, 2.2e12, 2.2e12 (from vibrations of 2.8, 2.9 and 6.3 THz at the site, and 3.7 and 6.3 THz across the saddle)", "note": "The barrier is under 3 kT from 400 °C in r²SCAN+rVV10, PBEsol and RPBE. The motion is then no longer by separate hops, and the rate is only a scale.", "r²SCAN+rVV10": "2.9e9, 1.1e10, 5.1e10, 1.2e11", "PBEsol": "3.4e9, 1.3e10, 5.5e10, 1.3e11", "RPBE": "9.5e9, 2.8e10, 9.8e10, 2.0e11", "fastest_over_slowest": "3.2, 2.5, 1.9, 1.7"}, "hopping along the step's foot": {"prefactor": "7.2e12, 7.2e12, 7.1e12, 7.1e12 (from vibrations of 3.9, 3.9 and 5.8 THz at the site, and 2.0 and 6.5 THz across the saddle)", "r²SCAN+rVV10": "4.0e1, 7.3e3, 2.7e6, 7.4e7", "PBEsol": "2.5e1, 5.0e3, 2.1e6, 6.0e7", "RPBE": "2.6e3, 2.0e5, 2.9e7, 4.6e8", "fastest_over_slowest": "1.0e2, 40, 14, 7.8"}, "descending by a hop": {"prefactor": "2.2e12, 2.2e12, 2.2e12, 2.2e12 (from vibrations of 2.7, 2.9 and 6.3 THz at the site, and 3.7 and 6.2 THz across the saddle)", "note": "The barrier is under 3 kT from 250 °C in RPBE. The motion is then no longer by separate hops, and the rate is only a scale.", "r²SCAN+rVV10": "2.2e8, 1.4e9, 1.2e10, 3.7e10", "PBEsol": "4.3e8, 2.4e9, 1.7e10, 5.0e10", "RPBE": "1.3e10, 3.7e10, 1.2e11, 2.3e11", "fastest_over_slowest": "60, 26, 10, 6.1"}}, "sites_and_saddles_in_r²SCAN+rVV10": {"terrace site": {"nearest_neighbours_A": "2 Ir at 2.49, 1 Ir at 2.50", "distance_beyond_the_edge's_row_A": -3.79, "height_over_the_edge's_row_A": 1.98, "most_displaced_atom_of_the_slab": "Ir, by 0.05 Å", "adatom's_Bader_charge_e": 0.3, "adatom's_Hirshfeld_moment_muB": 0.0, "change_in_the_work_function_eV": -0.44, "atoms_around_the_adatom_A": "Cu 0.00 0.00 0.00; Ir 1.39 0.40 -2.03; Ir -1.39 0.40 -2.03; Ir 0.00 -1.94 -1.57; Ir -2.72 -1.90 -1.59; Ir 2.72 -1.90 -1.59; Ir 0.00 2.71 -2.51"}, "saddle on the terrace": {"energy_over_the_terrace_site_eV": 0.17, "nearest_neighbours_A": "2 Ir at 2.42", "distance_beyond_the_edge's_row_A": -3.37, "height_over_the_edge's_row_A": 2.02, "most_displaced_atom_of_the_slab": "Ir, by 0.07 Å", "adatom's_Bader_charge_e": 0.3, "adatom's_Hirshfeld_moment_muB": 0.0, "change_in_the_work_function_eV": -0.46, "adatom's_rough_share_of_the_motion_along_the_path": 0.99, "atoms_around_the_adatom_A": "Cu 0.00 0.00 0.00; Ir -0.67 0.83 -2.17; Ir 0.74 -1.55 -1.71; Ir -2.00 -1.49 -1.69; Ir 2.06 0.79 -2.14; Ir -0.65 -3.72 -1.31; Ir -3.37 0.79 -2.17; Ir 3.44 -1.50 -1.72; Ir 0.71 3.11 -2.64"}, "site at the brink": {"energy_over_the_terrace_site_eV": 0.017, "nearest_neighbours_A": "2 Ir at 2.49, 1 Ir at 2.50", "distance_beyond_the_edge's_row_A": -1.48, "height_over_the_edge's_row_A": 1.98, "most_displaced_atom_of_the_slab": "Ir, by 0.04 Å", "adatom's_Bader_charge_e": 0.28, "adatom's_Hirshfeld_moment_muB": 0.0, "change_in_the_work_function_eV": -0.47, "atoms_around_the_adatom_A": "Cu 0.00 0.00 0.00; Ir 1.39 0.38 -2.04; Ir -1.39 0.38 -2.04; Ir 0.00 -1.88 -1.64; Ir 0.00 2.65 -2.50; Ir 2.72 -1.85 -1.64; Ir -2.73 -1.85 -1.64"}, "saddle of the descent by a hop": {"energy_over_the_terrace_site_eV": 0.254, "nearest_neighbours_A": "2 Ir at 2.42", "distance_beyond_the_edge's_row_A": 0.5, "height_over_the_edge's_row_A": 1.94, "most_displaced_atom_of_the_slab": "Ir, by 0.05 Å", "adatom's_Bader_charge_e": 0.23, "adatom's_Hirshfeld_moment_muB": 0.0, "change_in_the_work_function_eV": -0.48, "adatom's_rough_share_of_the_motion_along_the_path": 1.0, "atoms_around_the_adatom_A": "Cu 0.00 0.00 0.00; Ir -1.39 0.11 -1.97; Ir 1.39 0.11 -1.97; Ir 0.00 2.31 -2.39; Ir 0.00 0.29 -4.22; Ir -2.72 2.32 -2.41; Ir 2.72 2.32 -2.41"}, "site at the step's foot": {"energy_over_the_terrace_site_eV": -0.995, "nearest_neighbours_A": "2 Ir at 2.51, 2 Ir at 2.61, 1 Ir at 2.73", "distance_beyond_the_edge's_row_A": 2.25, "height_over_the_edge's_row_A": -0.04, "most_displaced_atom_of_the_slab": "Ir, by 0.05 Å", "adatom's_Bader_charge_e": 0.3, "adatom's_Hirshfeld_moment_muB": 0.0, "change_in_the_work_function_eV": -0.12, "atoms_around_the_adatom_A": "Cu 0.00 0.00 0.00; Ir -1.40 0.10 -2.08; Ir 1.40 0.10 -2.08; Ir -1.36 2.19 -0.39; Ir 1.36 2.19 -0.39; Ir 0.00 -2.15 -1.68; Ir 0.00 2.41 -2.62; Ir -2.72 -2.17 -1.72; Ir 2.72 -2.17 -1.72"}, "saddle along the step's foot": {"energy_over_the_terrace_site_eV": -0.329, "nearest_neighbours_A": "1 Ir at 2.37, 1 Ir at 2.68, 2 Ir at 2.82", "distance_beyond_the_edge's_row_A": 2.73, "height_over_the_edge's_row_A": -0.02, "most_displaced_atom_of_the_slab": "Ir, by 0.13 Å", "adatom's_Bader_charge_e": 0.33, "adatom's_Hirshfeld_moment_muB": 0.0, "change_in_the_work_function_eV": -0.21, "adatom's_rough_share_of_the_motion_along_the_path": 0.99, "atoms_around_the_adatom_A": "Cu 0.00 0.00 0.00; Ir 0.00 0.60 -2.29; Ir 0.00 2.63 -0.52; Ir -1.35 -1.69 -1.80; Ir 1.36 -1.69 -1.80; Ir -2.72 0.57 -2.18; Ir 2.73 0.57 -2.18; Ir -2.71 2.66 -0.52; Ir 2.72 2.66 -0.52"}}, "clean_surface": {"work_function_eV": {"r²SCAN+rVV10": 5.49, "PBEsol": 5.48, "RPBE": 5.22}}, "free_atom": {"moment_muB": {"r²SCAN+rVV10": 1.0, "PBEsol": 1.0, "RPBE": 1.0}}, "run_times": ["r²SCAN+rVV10 relaxation of a bulk metal in the DFT code (1 atoms): 12 s on 8 vCPUs (AMD EPYC).", "r²SCAN+rVV10 relaxation of a clean slab (80 atoms): 1,100 s on 16 vCPUs (AMD EPYC).", "search for sites and paths on the learned potential PET-MAD-S v1.6.0 (81 atoms): 442 s on 8 vCPUs (AMD EPYC).", "r²SCAN+rVV10 single points that steer the search in the DFT code, 3 runs (81 atoms): 390 to 530 s each on 16 vCPUs (AMD EPYC, Intel Xeon).", "search for sites and paths on the learned potential PET-OMAD-S v1.0.0, corrected to the DFT points so far, 4 runs (81 atoms): 138 to 259 s each on 8 vCPUs (AMD EPYC, Intel Xeon).", "r²SCAN+rVV10 points that settle a minimum, and its search for lower states, in the DFT code, 4 runs (81 atoms): 1,179 to 1,481 s each on 16 vCPUs (AMD EPYC).", "r²SCAN+rVV10 points that settle a saddle, and its search for lower states, in the DFT code, 5 runs (81 atoms): 1,149 to 1,931 s each on 16 vCPUs (AMD EPYC, Intel Xeon).", "r²SCAN+rVV10 single point of a clean slab, with the search for lower states, in the DFT code (80 atoms): 826 s on 16 vCPUs (AMD EPYC).", "r²SCAN+rVV10 states of a free atom in the DFT code (1 atoms): 40 s on 8 vCPUs (AMD EPYC).", "r²SCAN+rVV10 single points for the adatom's vibrations in the DFT code, 6 runs (81 atoms): 467 to 1,171 s each on 16 vCPUs (AMD EPYC, AMD EPYC 9755, Intel Xeon, Intel Xeon 6975P-C).", "PBEsol relaxation of a bulk metal in the DFT code (1 atoms): 8 s on 8 vCPUs (AMD EPYC).", "PBEsol relaxation of a clean slab, 2 runs (80 atoms): 39 to 290 s each on 16 vCPUs (AMD EPYC).", "PBEsol single point of a clean slab, with the search for lower states, in the DFT code (80 atoms): 305 s on 16 vCPUs (AMD EPYC).", "PBEsol states of a free atom in the DFT code (1 atoms): 11 s on 8 vCPUs (AMD EPYC).", "PBEsol points that settle a minimum, and its search for lower states, in the DFT code, 3 runs (81 atoms): 444 to 610 s each on 16 vCPUs (AMD EPYC).", "PBEsol points that settle a saddle, and its search for lower states, in the DFT code, 4 runs (81 atoms): 428 to 1,209 s each on 16 vCPUs (AMD EPYC, Intel Xeon, Intel Xeon 6975P-C).", "RPBE relaxation of a bulk metal in the DFT code (1 atoms): 9 s on 8 vCPUs (AMD EPYC).", "RPBE relaxation of a clean slab, 2 runs (80 atoms): 39 to 423 s each on 16 vCPUs (AMD EPYC).", "RPBE single point of a clean slab, with the search for lower states, in the DFT code (80 atoms): 300 s on 16 vCPUs (AMD EPYC).", "RPBE states of a free atom in the DFT code (1 atoms): 11 s on 8 vCPUs (AMD EPYC).", "RPBE points that settle a minimum, and its search for lower states, in the DFT code, 3 runs (81 atoms): 574 to 671 s each on 16 vCPUs (AMD EPYC, Intel Xeon).", "RPBE points that settle a saddle, and its search for lower states, in the DFT code, 4 runs (81 atoms): 362 to 911 s each on 16 vCPUs (AMD EPYC, Intel Xeon, Intel Xeon 6975P-C)."]}